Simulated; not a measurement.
{"formula": "USbTe", "space_group": "P4/nmm", "property": "electric field gradients and quadrupole couplings", "method": {"name": "r²SCAN+rVV10", "program": "dft", "known_error": "In our tests on 74 crystals, none a known magnet or with a U, 83 quadrupole couplings lay typically 10% from the measured ones, but small ones can be far off, and in four salts with nearly degenerate d orbitals Fe's Mössbauer splittings were mostly 1.6 to 3 times too large."}, "notes": ["The gradients are for atoms at rest. Vzz is the tensor's principal value of largest size. A coupling is the size of eQVzz/h, for the isotope's tabulated quadrupole moment Q (Stone, IAEA, INDC(NDS)-0833, 2021).", "Spin–orbit coupling is left out, which can move the gradients at and beside U, Sb and Te. In our tests it moved some heavy elements' by next to nothing, and Bi's in Bi₂Se₃ by over half.", "The gradients are those of the magnetic state, whose order, uneven filling of the orbitals or slight distortion can give a site a gradient or an asymmetry that the structure's symmetry forbids. Where it makes a site's atoms differ, the largest is given. An NQR line leaves out the hyperfine field of that order, which would split it.", "The remaining notes are on the crystal's structure and ground state.", "A partly filled 5f shell has several states in r²SCAN, and a calculation can end in one that is up to 0.1 eV per atom above the lowest, with another gap and another ranking of the magnetic orders. In our tests, r²SCAN's volumes for metals with moments on uranium ran from 4% too small to 7% too large.", "DFT can miss strong correlation in the 5f bands of uranium, so the real states at the Fermi level may be quite different.", "r²SCAN+rVV10 can give a metal moments that are too large, or that the real one lacks, and can choose the wrong order."], "caution": "Some of these results are doubtful; see the notes after them.", "structure": {"origin_choice": 2, "cell": {"a": 4.32, "c": 9.262}, "sites": [["U", "2c", 0.25, 0.25, 0.27], ["Sb", "2a", 0.75, 0.25, 0], ["Te", "2c", 0.25, 0.25, 0.6273]], "relaxed_in": "r²SCAN+rVV10", "starting_structure": "a measured one from the Crystallography Open Database"}, "values": {"sites": {"U": {"Vzz_1e21_V_per_m2": null}, "Sb": {"Vzz_1e21_V_per_m2": -39.8, "asymmetry": 0.0, "Vzz_axis": "along c", "isotope": "121Sb", "quadrupole_coupling_size_MHz": 522, "highest_NQR_line_MHz": 157}, "Te": {"Vzz_1e21_V_per_m2": -4.36, "asymmetry": 0.0}}}, "ground_state": {"method": "r²SCAN+rVV10", "program": "dft", "energy_above_hull_meV_per_atom": 0, "magnetic_order": "ferromagnetic", "kind_of_order_is_decided_in_this_method": false}, "notes_on_the_results": {"notes": ["In 10²¹ V/m², Vzz comes out as +1.69 (asymmetry 0.00) at U. That isn't given as a value, since the f shell may be partly filled, and this calculation can't be relied on for which of its orbitals are filled.", "By Löwdin's projections, Sb's p orbital along the axis of Vzz holds 1.34 electrons, and the two across it 0.99 each on average. These counts move charge from anions to cations, so they compare only between sites with like neighbours, and to about 0.03 electron. In our tests such counts followed large changes of a gradient, but not always those of about 10%.", "At Te, a coarser mesh of k-points may change the gradient by up to a quarter, or by 0.04 × 10²¹ V/m² where it is small.", "The remaining notes are on the crystal's structure and ground state.", "Only estimates put some other structures of this formula higher, so one may still be lower. They rest partly on a stored DFT result in the DFT code's r²SCAN, shifted by a fit to the scale of the DFT code's r²SCAN+rVV10, and partly on a structure that a learned potential relaxed, and DFT didn't.", "The ground state's moments on uranium are the spins alone, without the orbital moments that spin–orbit coupling brings. The real moments on uranium, and their order, may be quite different, and in many such metals they vanish.", "The magnetic order is undecided, since the lowest states are too close to rank with confidence."]}, "run_times": {"this_property": ["r²SCAN+rVV10 single point with electric field gradients, 2 runs (6 atoms, spin-polarised): 56 s (1,152 k-points) and 71 s (2,352 k-points) on 16 vCPUs (AMD EPYC).", "r²SCAN+rVV10 single point (6 atoms, 512 k-points, spin-polarised): 89 s on 4 vCPUs (AMD EPYC).", "Together these used 40 vCPU-minutes."]}}